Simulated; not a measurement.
{"formula": "Zn4B6O13", "space_group": "I-43m", "property": "vacancy", "of": {"defect": "Zn vacancy", "charge": 0}, "method": {"name": "r²SCAN supercell, relaxed in a fixed cell", "program": "dft", "known_error": "In 25 pure metals the vacancy's energy was 0.3 eV from the measured one on average and up to 1.1 eV off, and five vacancies other than O's in compounds with a gap were 0.2 to 1.1 eV too low; no alloy or metallic compound was checked, and of magnetic compounds only two oxides, whose O vacancies were 0.3 and 0.9 eV too high."}, "notes": ["It is in a supercell of 92 atoms that repeats every 10.6 Å.", "In the compound the chemical potential of Zn is at most its element's, and wherever it is lower, the vacancy costs less by as much.", "Only the neutral defect was calculated, though in a crystal with a gap a charged one may cost less.", "The remaining notes are on the crystal's structure and ground state.", "The gap in r²SCAN is typically 20 to 30% too narrow, by our tests."], "caution": "Some of these results are doubtful; see the notes after them.", "structure": {"cell": {"a": 7.462}, "sites": [["Zn", "8c", 0.1527, 0.1527, 0.1527], ["B", "12d", 0.25, 0.5, 0], ["O", "2a", 0, 0, 0], ["O", "24g", 0.14, 0.14, 0.4151]], "relaxed_in": "r²SCAN", "starting_structure": "a measured one from the Crystallography Open Database"}, "values": {"formation_energy_with_its_atom_put_in_its_element_eV": 6.72, "the_same_with_no_atom_moved_eV": 7.24, "element_as": "hcp Zn (space group P6_3/mmc)", "change_of_net_moment_muB": 2.0}, "ground_state": {"method": "r²SCAN", "program": "dft", "energy_above_hull_meV_per_atom": 0, "magnetic_order": "none"}, "notes_on_the_results": {"notes": ["Relaxing moves the nearest atoms: 4 O by 0.02 to 0.36 Å outwards.", "The crystal's gap in r²SCAN is 4.10 eV, and the vacancy leaves 2.0 empty states in it, about 0.4 eV above the valence band. Its filled levels lie up to about 0.3 eV above the valence band.", "Many real oxides, nitrides and halides trap a hole on one or two anions beside a cation's vacancy, and a functional without exact exchange tends to spread it. So such a vacancy's empty levels may lie much deeper in the gap, and nothing here shows that it is a shallow acceptor.", "A learned potential (PET-OMat) gave DFT its first guess, and found no other low minimum by pushing the atoms around this vacancy. From the undistorted crystal, DFT reached the same energy. Two further starting structures for DFT had a new bond between two of the vacancy's anions. Those gave no clearly lower form."]}, "run_times": {"this_property": ["The learned potential PET-OMat, relaxations of a supercell with a vacancy (91 atoms, 1 defect position): 47 s on 16 vCPUs (Intel Xeon).", "r²SCAN relaxation in a fixed cell, 9 runs (2×2×2 k-mesh): from 12 s (92 atoms, 4 steps) to 63 s (91 atoms, spin-polarised, 6 steps) on 16 vCPUs (AMD EPYC), summing to 6.0 min.", "r²SCAN single point, 18 runs (91 atoms, spin-polarised): from 20 s to 80 s (both of those: 2×2×2 k-mesh) on 16 vCPUs (AMD EPYC), summing to 13 min.", "r²SCAN single point, 2 runs (23 atoms): 9 s (32 k-points) and 10 s (108 k-points) on 4 vCPUs (AMD EPYC).", "Together these used 5.2 vCPU-hours.", "Its runs, timed or not, include those on the perfect crystal, but not any shared ones behind its element's energy."]}}